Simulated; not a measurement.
{"formula": "YFe2Al9", "space_group": "I4_1/amd", "property": "altermagnetism and spin splitting", "method": {"name": "r²SCAN", "program": "dft", "known_error": "Its classing of a given order agreed with a second analysis for all 137 antiferromagnets in our tests, so it is as sure as the calculated order and structure."}, "notes": ["The remaining notes are on the crystal's structure and ground state.", "r²SCAN puts the magnetic metals Cr, Fe and Co too low in energy beside many of their compounds, so one that has been made can seem unstable, most of all where that element is among its competing phases.", "r²SCAN can give a metal moments that are too large, or that the real one lacks, and can choose the wrong order."], "caution": "The crystal's structure or ground state is in some doubt; see the notes after the results.", "values": {"is_altermagnet": false, "largest_spin_moment_within_a_sphere_μB": 1.22, "best_other_order_less_best_altermagnet_meV_per_magnetic_atom": -6.5}, "structure": {"origin_choice": 2, "cell": {"a": 10.562, "c": 6.736}, "sites": [["Y", "4a", 0, 0.75, 0.125], ["Fe", "8d", 0, 0, 0.5], ["Al", "4b", 0, 0.25, 0.375], ["Al", "32i", 0.1228, 0.0519, 0.1919]], "relaxed_in": "r²SCAN", "starting_structure": "a calculated one from the Alexandria database"}, "ground_state": {"method": "r²SCAN", "program": "dft", "energy_above_hull_meV_per_atom": 67, "magnetic_order": "antiferromagnetic"}, "notes_on_the_results": {"notes": ["In the calculated order, spins are opposed in 3/4 of the Fe–Fe pairs at 4.10 Å and in 1/4 at 5.28 Å. The real crystal's pattern can be another.", "It isn't an altermagnet, since a translation takes one spin's atoms to the other's, which makes the two spins' bands the same at every k-point. Of the orders that were searched, the best altermagnet lies 6.5 meV per Fe higher.", "The remaining notes are on the crystal's structure and ground state.", "In its magnetic order, a distortion shifts atoms by up to 0.02 Å, which is averaged out in the structure that is given."]}}